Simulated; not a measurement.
{"series": "Adatoms on Al(111) with Ir in a quarter of its top layer", "what_changes": "the adatom", "about": "These values are gathered from the members' own records, and the series may have further members that aren't given here. A pair of members is compared in the methods that have both. The methods disagree on it if two put it in opposite orders, each by more than any stated margin, and it's otherwise too close to tell if one is within that margin. Signs are counted likewise. A percentage is null where the mean size is within the margin. Agreement between methods doesn't show that they're right.", "quantities": [{"quantity": "barrier for exchange with a surface atom, in eV", "methods_and_checks": ["Plane-wave PAW in the DFT code. Sites and paths were searched on a learned potential that was corrected to each member's first method, and were converged in every semilocal one, while any hybrid's values are single points. In an exchange the adatom takes a surface atom's place, and that atom becomes the adatom. On flat faces, mostly of metals, r²SCAN+rVV10's barriers have a median error of 26% against 87 measurements, which misses our mark of 20%. No strained, capped, alloyed or partly covered metal was among them."], "members": [{"member": "Al", "note": "Its own record lists a doubt, and the adatom is only metastable on the surface. A rearranged structure has an adsorption energy of -5.16 eV in r²SCAN+rVV10.", "r²SCAN+rVV10": 0.105}, {"member": "Co", "note": "Its own record lists a doubt, and the adatom is only metastable on the surface. A rearranged structure has an adsorption energy of -6.54 eV in r²SCAN+rVV10.", "r²SCAN+rVV10": 0.047}]}, {"quantity": "adsorption energy, in eV", "methods_and_checks": ["Plane-wave PAW in the DFT code. Sites and paths were searched on a learned potential that was corrected to each member's first method, and were converged in every semilocal one, while any hybrid's values are single points. An adsorption energy is from the clean slab and the free atom, and is negative where the atom binds. Against 26 measured adsorption energies of metal atoms, nearly all on metals, r²SCAN+rVV10's median error is 26% (0.53 eV; always guessing the measured median gives 15%), and it binds too strongly in 21. That misses our mark of 10%."], "members": [{"member": "Al", "note": "Its own record lists a doubt, and the adatom is only metastable on the surface. A rearranged structure has an adsorption energy of -5.16 eV in r²SCAN+rVV10.", "r²SCAN+rVV10": -2.588}, {"member": "Co", "note": "Its own record lists a doubt, and the adatom is only metastable on the surface. A rearranged structure has an adsorption energy of -6.54 eV in r²SCAN+rVV10.", "r²SCAN+rVV10": -2.911}, {"member": "Cu", "note": "Its own record lists a doubt, and the adatom is only metastable on the surface. A rearranged structure has an adsorption energy of -5.55 eV in r²SCAN+rVV10. In r²SCAN+rVV10 and PBEsol its slab has a lower, reconstructed top layer, from which any adsorption energy counts.", "r²SCAN+rVV10": -4.303, "PBEsol": -4.398}]}]}